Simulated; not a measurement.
{"material": "amorphous Hf₇₆Sc₁₄Si₁₀ oxide", "family": "amorphous high-κ oxides", "design": {"base": "Hf", "second": "Sc", "second_percent": 14, "third": "Si", "third_percent": 10, "fourth": null, "fourth_percent": 0, "nitrogen": 0}, "nominal_atomic_percent": {"Hf": 25.94, "O": 65.87, "Sc": 4.78, "Si": 3.41}, "method": "One cell of this glass, which learned potentials quenched from the melt and DFT then relaxed. One cell's values scatter about the glass's. Springs kept the hot anions from pairing. So fast a quench leaves more disorder than a real glass has, and the composition may really crystallise or unmix. VASP then calculated the cells in r²SCAN+rVV10 at one k-point, without spin. A cell counts as relaxed if no force is over 0.15 eV/Å. A learned potential proposes how the ions follow a strain or a field, and directions in which it slides are pinned. That can leave one cell's modulus a fifth too high. The moduli are Voigt's averages, an upper bound. Neighbours are counted within 1.32 times the cation's usual distance to its three nearest anions, and their means are over the cations. The mean bond length averages each kind of bond's median. The formation energy is from the elements' crystals and molecules, whose runs had their own cutoff and k-meshes, with no correction. The electrons' responses are plain r²SCAN's. The spectrum is of independent electrons on a finer mesh, with the empty bands raised by HSE06's shift. Tauc's line is fitted where α is 30,000 to 200,000 per cm, and no gap is given where it ends well below the cells' lowest transitions. The index is at 633 nm, from ε∞ in a finite field, with that spectrum's dispersion.", "check_against_measurements": {"summary": "Against measurements on dense films and bulk glasses of oxides and oxynitrides, this method's mean error, and its root-mean-square error in a change, were: density 1% low and 5% (45 cases); Young's modulus 18% low and 21% (29 cases); index 1% high and 3% (34 cases); dielectric constant κ 3% low and 37% (76 cases); Tauc gap 13% low and 23% (31 cases, and 1 with no value). Over amorphous materials of all sorts, they were 1% high and 2% for 50 bond lengths, and 1% high and 13% for 53 coordination numbers. No formation energy or thermal conductivity was compared.", "properties": {"density": {"bar": "met", "least_change_taken_as_resolved": "12%"}, "Young's modulus": {"bar": "missed, with an error in a change of 21% (23% among films), against a bar of 11% and 64% for predicting no change", "least_change_taken_as_resolved": "26%"}, "refractive index": {"bar": "missed, with an error in a change of 4.1% among films, against a bar of 3.5% and 19% for predicting no change", "least_change_taken_as_resolved": "7%"}, "dielectric constant κ": {"bar": "missed, with an error in a change of 37% (45% among films), against a bar of 15% and 90% for predicting no change", "least_change_taken_as_resolved": "57%"}, "Tauc gap": {"bar": "missed, with an error in a change of 23%, against a bar of 9% and 39% for predicting no change", "least_change_taken_as_resolved": "26%"}, "mean bond length": {"bar": "missed, with an error in a change of 2.7% among films, against a bar of 2% and 22% for predicting no change", "least_change_taken_as_resolved": "4%"}, "mean coordination number": {"bar": "missed, with an error in a change of 13% (15% among films), against a bar of 10% and 69% for predicting no change", "least_change_taken_as_resolved": "17%"}}}, "atoms_in_the_cell": {"Hf": 26, "O": 66, "Sc": 4, "Si": 4}, "density_g_per_cm3": 8.072, "youngs_modulus_gpa": 142.448, "mean_coordination": 6.088, "mean_bond_length_angstrom": 2.077, "formation_energy_ev_per_atom": -3.62, "static_dielectric_constant": 16.432, "refractive_index": 2.028, "tauc_gap_ev": 5.629, "bulk_modulus_gpa": 110.879, "shear_modulus_gpa": 55.389, "electronic_dielectric_constant": 4.001, "hse06_gap_between_levels_at_gamma_ev": 5.396, "failures": [], "structure_from_the_learned_potential": {"cubic_cell_side_angstrom": 10.738, "positions_angstrom": {"Hf": [[7.667, 7.181, 8.304], [2.596, 1.469, 2.504], [10.463, 8.51, 6.201], [8.13, 4.116, 7.481], [0.196, 1.247, 8.737], [6.651, 6.398, 2.523], [7.961, 9.219, 4.039], [0.517, 6.467, 8.605], [5.961, 4.296, 10.268], [1.465, 5.221, 5.565], [7.816, 3.02, 4.245], [3.594, 5.078, 8.24], [7.629, 1.568, 9.744], [9.648, 7.351, 1.132], [3.777, 1.491, 10.189], [9.73, 0.899, 1.43], [5.716, 6.431, 5.84], [9.353, 4.433, 10.594], [4.22, 4.184, 2.801], [5.217, 2.623, 7.208], [4.676, 10.354, 4.877], [4.379, 9.536, 1.737], [5.568, 9.699, 8.538], [2.454, 2.0, 5.704], [2.167, 7.841, 3.357], [6.346, 1.335, 1.988]], "O": [[2.313, 6.061, 9.637], [9.14, 8.836, 10.571], [9.563, 1.77, 4.743], [3.584, 2.77, 1.3], [6.575, 10.273, 5.059], [6.631, 7.546, 4.295], [7.245, 0.056, 8.572], [0.582, 1.418, 2.485], [0.84, 8.208, 9.877], [1.596, 8.095, 7.275], [4.411, 1.36, 5.814], [7.492, 5.366, 9.196], [9.399, 10.014, 5.463], [7.685, 3.444, 0.267], [4.699, 0.906, 8.441], [0.079, 4.301, 1.267], [0.096, 0.001, 10.628], [9.847, 4.646, 8.539], [9.234, 3.914, 5.743], [8.224, 1.878, 2.58], [10.735, 6.366, 6.188], [9.545, 10.144, 2.758], [7.854, 4.93, 3.647], [2.216, 0.507, 4.345], [10.128, 6.278, 10.286], [2.621, 6.455, 4.608], [3.745, 8.521, 8.914], [0.692, 1.189, 6.581], [5.511, 7.766, 1.367], [7.712, 5.921, 6.496], [0.859, 3.298, 5.64], [3.368, 3.458, 6.798], [5.934, 2.846, 3.279], [2.498, 5.208, 2.247], [6.455, 10.047, 2.411], [10.441, 10.071, 8.29], [4.32, 3.412, 9.258], [2.862, 8.213, 1.436], [0.239, 5.045, 3.828], [9.64, 2.156, 10.17], [0.948, 8.915, 4.517], [0.561, 6.88, 2.185], [6.896, 2.843, 6.03], [5.454, 4.793, 7.104], [8.044, 8.036, 2.205], [3.88, 6.792, 6.917], [6.799, 2.987, 8.574], [7.854, 0.377, 0.605], [5.788, 1.971, 0.124], [2.011, 1.711, 9.237], [9.212, 7.735, 4.721], [1.681, 5.129, 7.545], [4.879, 5.923, 9.658], [6.698, 8.296, 9.6], [2.942, 3.023, 3.95], [3.869, 8.889, 3.702], [3.973, 9.443, 6.606], [6.268, 8.034, 7.135], [2.978, 0.233, 0.924], [4.495, 0.605, 2.952], [9.544, 7.705, 7.938], [9.451, 2.27, 7.543], [5.171, 5.532, 4.004], [5.529, 4.965, 1.41], [8.312, 5.853, 1.167], [5.212, 10.1, 10.635]], "Sc": [[0.071, 0.127, 4.249], [9.208, 5.8, 4.852], [7.112, 9.142, 0.627], [3.612, 7.225, 10.533]], "Si": [[3.206, 8.232, 7.387], [0.88, 5.211, 2.325], [10.507, 9.365, 9.772], [10.22, 2.457, 6.064]]}}, "structure_relaxed_by_dft": {"cubic_cell_side_angstrom": 10.72, "positions_angstrom": {"Hf": [[7.655, 7.155, 8.309], [2.592, 1.487, 2.502], [10.443, 8.506, 6.199], [8.084, 4.109, 7.457], [0.193, 1.236, 8.707], [6.646, 6.386, 2.518], [7.943, 9.215, 4.029], [0.513, 6.447, 8.586], [5.946, 4.266, 10.258], [1.504, 5.201, 5.561], [7.805, 3.023, 4.235], [3.593, 5.071, 8.231], [7.624, 1.555, 9.714], [9.632, 7.333, 1.122], [3.779, 1.472, 10.169], [9.704, 0.915, 1.428], [5.719, 6.43, 5.829], [9.326, 4.411, 10.562], [4.224, 4.183, 2.807], [5.202, 2.621, 7.195], [4.668, 10.352, 4.859], [4.364, 9.525, 1.734], [5.563, 9.669, 8.508], [2.442, 2.0, 5.702], [2.164, 7.83, 3.352], [6.333, 1.345, 1.973]], "O": [[2.321, 6.056, 9.619], [9.111, 8.813, 10.538], [9.543, 1.775, 4.722], [3.601, 2.776, 1.297], [6.568, 10.285, 5.059], [6.602, 7.556, 4.291], [7.251, 0.031, 8.555], [0.579, 1.421, 2.478], [0.833, 8.187, 9.88], [1.594, 8.086, 7.272], [4.388, 1.361, 5.812], [7.489, 5.334, 9.199], [9.381, 10.011, 5.442], [7.664, 3.413, 0.286], [4.703, 0.895, 8.42], [0.063, 4.285, 1.273], [0.07, 0.008, 10.587], [9.82, 4.626, 8.503], [9.201, 3.907, 5.726], [8.207, 1.878, 2.576], [0.031, 6.364, 6.158], [9.525, 10.133, 2.743], [7.851, 4.94, 3.641], [2.225, 0.515, 4.33], [10.122, 6.248, 10.272], [2.651, 6.434, 4.575], [3.754, 8.496, 8.904], [0.675, 1.159, 6.552], [5.493, 7.76, 1.36], [7.708, 5.926, 6.485], [0.843, 3.302, 5.701], [3.373, 3.49, 6.749], [5.92, 2.849, 3.275], [2.5, 5.205, 2.211], [6.445, 10.033, 2.42], [10.428, 10.033, 8.251], [4.304, 3.39, 9.232], [2.846, 8.206, 1.435], [0.271, 5.002, 3.839], [9.627, 2.165, 10.148], [0.951, 8.902, 4.521], [0.538, 6.862, 2.216], [6.88, 2.843, 6.025], [5.479, 4.791, 7.112], [8.033, 8.022, 2.204], [3.875, 6.775, 6.902], [6.772, 2.971, 8.571], [7.83, 0.38, 0.608], [5.774, 1.97, 0.104], [2.013, 1.695, 9.194], [9.171, 7.728, 4.741], [1.681, 5.121, 7.544], [4.885, 5.904, 9.645], [6.674, 8.271, 9.595], [2.909, 3.048, 3.958], [3.855, 8.888, 3.694], [3.98, 9.425, 6.59], [6.261, 8.026, 7.134], [2.951, 0.242, 0.929], [4.492, 0.618, 2.941], [9.528, 7.673, 7.929], [9.416, 2.256, 7.534], [5.181, 5.516, 4.006], [5.525, 4.962, 1.415], [8.287, 5.846, 1.154], [5.193, 10.102, 10.62]], "Sc": [[0.077, 0.127, 4.236], [9.219, 5.795, 4.85], [7.101, 9.129, 0.629], [3.619, 7.2, 10.531]], "Si": [[3.203, 8.219, 7.376], [0.882, 5.194, 2.326], [10.482, 9.343, 9.744], [10.184, 2.447, 6.059]]}}, "run_times": ["melt and quench on the learned potential PET-MAD-S 1.6 (with VASP's single points, to correct its pressure), 6 runs (97 to 102 atoms): 3,056 to 6,252 s each on 4 vCPUs (AMD EPYC, Intel Xeon).", "r²SCAN+rVV10 relaxation in VASP, 6 runs (97 to 102 atoms): 301 to 1,047 s each on 16 vCPUs (AMD EPYC, Intel Xeon).", "r²SCAN response to a field in VASP, 4 runs (100 to 102 atoms): 846 to 1,873 s each on 16 vCPUs (AMD EPYC, Intel Xeon).", "r²SCAN+rVV10 force constants in VASP, 4 runs (100 to 102 atoms): 573 to 1,486 s each on 16 vCPUs (AMD EPYC, Intel Xeon).", "r²SCAN+rVV10 elastic constants in VASP, 6 runs (97 to 102 atoms): 1,252 to 2,241 s each on 16 vCPUs (AMD EPYC, Intel Xeon).", "HSE06 levels in VASP, 4 runs (100 to 102 atoms): 196 to 419 s each on 16 vCPUs (AMD EPYC, Intel Xeon).", "r²SCAN optical spectrum in VASP, 4 runs (100 to 102 atoms): 742 to 1,083 s each on 16 vCPUs (AMD EPYC)."]}